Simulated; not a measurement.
{"formula": "NaSc(HPO4)2", "space_group": "Cc", "property": "refractive index and optical absorption", "method": {"name": "r²SCAN by independent particles, moved to HSE06's gap, without excitons, local fields, phonons or spin–orbit coupling", "program": "dft", "known_error": "In our tests on 54 crystals with direct gaps over 1.2 eV, it missed the refractive index measured below the gap by 3% on average, while Abbe numbers were about a quarter too high, and absorption near the edge was often only half the measured."}, "notes": ["The onsets share the error of HSE06's gap. In our tests on 19 crystals other than halides to which it gave over 6 eV, HSE06 missed the measured gap, mostly an edge of absorption, by 0.65 eV on average, and was usually too narrow.", "Coordinates of k are in the reciprocal axes of the conventional cell.", "The remaining notes are on the crystal's structure and ground state.", "The gap in r²SCAN is typically 20 to 30% too narrow, by our tests."], "structure": {"cell": {"a": 10.41, "b": 16.367, "c": 9.067, "beta": 122.83}, "sites": [["Na", "4a", 0, 0.1726, 0], ["Na", "4a", 0.0625, 0.311, 0.5822], ["Sc", "4a", 0.4321, 0.1118, 0.3296], ["Sc", "4a", 0.4593, 0.3645, 0.8644], ["H", "4a", 0.2472, 0.0615, 0.9674], ["H", "4a", 0.2437, 0.384, 0.1572], ["H", "4a", 0.3259, 0.4915, 0.4528], ["H", "4a", 0.3732, 0.0783, 0.7653], ["P", "4a", 0.1182, 0.0018, 0.7166], ["P", "4a", 0.139, 0.4838, 0.6911], ["P", "4a", 0.2646, 0.2749, 0.0404], ["P", "4a", 0.3352, 0.1904, 0.6165], ["O", "4a", 0.0022, 0.0411, 0.5411], ["O", "4a", 0.0504, 0.0766, 0.2363], ["O", "4a", 0.0979, 0.4543, 0.0461], ["O", "4a", 0.0972, 0.2939, 0.9], ["O", "4a", 0.1462, 0.0663, 0.8612], ["O", "4a", 0.1656, 0.1915, 0.5489], ["O", "4a", 0.2292, 0.4646, 0.3658], ["O", "4a", 0.2449, 0.4163, 0.702], ["O", "4a", 0.2724, 0.0144, 0.2377], ["O", "4a", 0.2815, 0.1898, 0.1179], ["O", "4a", 0.3154, 0.6626, 0.6978], ["O", "4a", 0.3676, 0.2859, 0.9711], ["O", "4a", 0.362, 0.1594, 0.478], ["O", "4a", 0.4089, 0.2739, 0.68], ["O", "4a", 0.4204, 0.1328, 0.7847], ["O", "4a", 0.4959, 0.0559, 0.1678]], "relaxed_in": "r²SCAN", "starting_structure": "a measured one from the Crystallography Open Database"}, "values": {"refractive_index_at_long_wavelengths": 1.58, "electronic_permittivity": 2.5, "refractive_index_at_589_nm": 1.6, "refractive_index_at_589_nm_by_polarisation": {"at 9° from c": 1.58, "along b": 1.6, "nearly perpendicular to the bc plane": 1.6}, "birefringence_at_long_wavelengths": 0.019, "birefringence_at_589_nm": 0.02, "abbe_number": 66, "onset_of_direct_absorption_at_1_per_μm_eV": 7.17, "onset_above_band_gap_eV": 0.06, "onset_of_direct_absorption_at_10_per_μm_eV": 7.34, "direct_absorption_at_589_nm_per_μm": 0, "efficiency_of_an_ideal_solar_cell_0.5_μm_thick_by_direct_absorption_percent": 0.0}, "ground_state": {"method": "r²SCAN", "program": "dft", "energy_above_hull_meV_per_atom": 0, "magnetic_order": "none"}, "notes_on_the_results": {"notes": ["Every transition is moved up by 1.53 eV, which makes the least direct gap 7.15 eV, as in HSE06. The band gap in HSE06 is 7.11 eV, and without phonons nothing is absorbed between the two.", "The transition across r²SCAN's least direct gap, at a point near k = (0, 0.34, 0), is weak: its Kane energy 2|p|²/m is 0.02 eV, as a mean over polarisations. That is summed over the 2 transitions within about 0.03 eV of the lowest. The first transition at that point whose mean Kane energy is 1 eV or more lies 0.76 eV higher.", "The polarisations' onsets lie close together: their spread, from where one reaches 1 per μm to where all do, is 0.04 eV.", "Up to 14 eV, the mean ε₂, smoothed by 0.1 eV, has peaks of 1.9 at 7.7 eV and 1.8 at 9.8 eV."]}, "run_times": {"this_property": ["HSE06 single point with band energies (56 atoms, 8 k-points, bands at 5 k-points): 72 s on 16 vCPUs (AMD EPYC).", "r²SCAN single point with independent-particle optics (56 atoms, 3×3×3 k-mesh, 338 bands, k·p interpolation between the k-points): 88 s on 16 vCPUs (AMD EPYC).", "r²SCAN single point with independent-particle optics (56 atoms, 3×3×3 k-mesh, 1 k-point for the optics, 125 empty bands): 45 s on 16 vCPUs (AMD EPYC).", "Together these used 55 vCPU-minutes."]}}